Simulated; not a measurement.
{"formula": "RbAuSe2", "space_group": "Cmcm", "property": "band gap", "method": {"name": "HSE06, without phonons or spin–orbit coupling, but for the values that name the coupling", "program": "dft", "known_error": "In our tests on 150 semiconductors to which it gave 1 to 4 eV, HSE06 missed the measured gap by 0.3 eV on average, and was up to about 1 eV too narrow in ionic ones."}, "notes": ["HSE06's band edges were sought on its k-mesh, at points where the ground state's bands lie at or near their edges, and where its own levels pointed to a narrower gap. So a place that symmetry doesn't fix is usually taken from those bands, and is only rough.", "The change that spin–orbit coupling makes to the gap is from HSE06 made self-consistent with it.", "Coordinates of k are in the reciprocal axes of the conventional cell."], "caution": "The crystal's structure or ground state is in some doubt; see the notes after the results.", "structure": {"cell": {"a": 5.923, "b": 13.693, "c": 7.332}, "sites": [["Rb", "4c", 0, 0.1624, 0.25], ["Au", "4c", 0, 0.4987, 0.25], ["Se", "8f", 0, 0.3785, 0.5014]], "relaxed_in": "r²SCAN+rVV10", "starting_structure": "a calculated one from the Alexandria database"}, "values": {"band_gap_eV": 1.6, "gap_type": "indirect", "valence_top_at": "zone-boundary point k = (0, 1, 0)", "conduction_bottom_at": "zone-boundary point k = (0, 1, 0.5)", "least_direct_gap_eV": 1.81, "least_direct_gap_at": "near k = (0.03, 1, 0.46)", "band_gap_with_spin_orbit_eV": 1.61, "least_direct_gap_with_spin_orbit_eV": 1.81}, "ground_state": {"method": "r²SCAN+rVV10", "program": "dft", "energy_above_hull_meV_per_atom": 77, "band_gap_eV": 0.93, "band_gap_with_spin_orbit_eV": 0.93, "magnetic_order": "none"}, "notes_on_the_results": {"notes": ["The remaining notes are on the crystal's structure and ground state.", "The crystal lies 77 meV per atom above another structure of this formula, one built by analogy with a form of KAuSe₂, in space group P4/mbm."]}, "run_times": {"this_property": ["HSE06 single point with band energies, 2 runs (8 atoms): 15 s (3×3×3 k-mesh, bands at 3 k-points) and 32 s (48 k-points, bands at 1 k-point) on 16 vCPUs (Intel Xeon).", "HSE06+SOC single point with band energies (8 atoms, 3×3×3 k-mesh, bands at 3 k-points): 89 s on 32 vCPUs (Intel Xeon).", "Together these used 60 vCPU-minutes."]}}